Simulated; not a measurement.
{"formula": "ZnMoTeO6", "space_group": "P2_12_12", "property": "vacancy", "of": {"defect": "Te vacancy", "charge": 0}, "method": {"name": "r²SCAN+rVV10 supercell, relaxed in a fixed cell", "program": "dft", "known_error": "In 25 pure metals the vacancy's energy was 0.3 eV from the measured one on average and up to 1.1 eV off, and five vacancies other than O's in compounds with a gap were 0.2 to 1.1 eV too low; no alloy or metallic compound was checked, and of magnetic compounds only two oxides, whose O vacancies were 0.3 and 0.9 eV too high."}, "notes": ["It is in a supercell of 72 atoms that repeats every 10.3 Å.", "In the compound the chemical potential of Te is at most its element's, and wherever it is lower, the vacancy costs less by as much.", "Only the neutral defect was calculated, though in a crystal with a gap a charged one may cost less.", "The values leave out spin–orbit coupling.", "The remaining notes are on the crystal's structure and ground state.", "In a wide-gap oxide of Ti, V, Nb, Ta, Mo or W, the gap in r²SCAN+rVV10 is typically 0 to 15% below the measured edge of absorption, by our tests."], "values": {"formation_energy_with_its_atom_put_in_its_element_eV": 6.2, "the_same_with_no_atom_moved_eV": 10.39, "element_as": "trigonal Te (space group P3_121)", "change_of_net_moment_muB": 2.0}, "structure": {"cell": {"a": 5.019, "b": 5.241, "c": 8.812}, "sites": [["Zn", "2a", 0, 0, 0.0237], ["Mo", "2b", 0, 0.5, 0.6892], ["Te", "2b", 0, 0.5, 0.2478], ["O", "4c", 0.1523, 0.2845, 0.5721], ["O", "4c", 0.2238, 0.6745, 0.1072], ["O", "4c", 0.2367, 0.1772, 0.2068]], "relaxed_in": "r²SCAN+rVV10", "starting_structure": "a measured one from the Crystallography Open Database"}, "ground_state": {"method": "r²SCAN+rVV10", "program": "dft", "energy_above_hull_meV_per_atom": 13, "magnetic_order": "none"}, "notes_on_the_results": {"notes": ["Relaxing moves the nearest atoms: 4 O by between 0.61 Å inwards and 0.31 Å outwards. The distances that shorten by 0.4 Å or more, to under 3.6 Å, are 1 O–O from 2.90 to 1.21 Å, 2 O–Zn from 3.78 to 3.34 Å, 2 O–Zn from 3.92 to 3.50 Å and 2 O–O from 4.13 to 3.41 Å.", "The crystal's gap in r²SCAN+rVV10 is 3.26 eV, and the vacancy leaves 2.0 empty states in it, about 2.0 eV above the valence band. Its filled levels lie up to about 0.1 eV above the valence band.", "One Zn lies 6.3 Å away, about as far as the supercell reaches, yet its bond to one O, which is 5.1 Å from the defect, goes from 2.21 to 2.31 Å. So the distortion may be that of the defect and its copies together, and a lone one's may differ. A learned potential (PET-OMat) gave DFT its first guess. It also pushed the atoms around this vacancy to look for other minima, and the lowest that it reached in that way led DFT to the form that counts. Such a search can miss a still lower one. Seven further starting structures for DFT had a new bond or two between the vacancy's anions, or one anion moved into the empty site. Those gave no clearly lower form. Also relaxed: the same site from a starting structure with an anion in the empty site, 0.85 eV higher (its largest move is O's 2.11 Å, its shortest new contact is O–O at 1.43 Å and its highest filled level lies about 1.0 eV above the valence band); the same site from a starting structure with bonded anions, 1.26 eV higher (its largest move is O's 1.07 Å, its shortest new contact is O–O at 1.43 Å and its highest filled level lies about 0.8 eV above the valence band); the same site from a starting structure with an anion in the empty site, 1.48 eV higher (its largest move is O's 1.83 Å, its shortest new contact is O–O at 1.44 Å and its highest filled level lies about 1.3 eV above the valence band); the same site from the undistorted crystal, 1.58 eV higher; the same site from a starting structure with bonded anions, 1.74 eV higher; the same site from a starting structure with bonded anions, 2.01 eV higher; the same site from a starting structure with bonded anions, 2.26 eV higher."]}, "run_times": {"this_property": ["The learned potential PET-OMat, relaxations of a supercell with a vacancy (71 atoms, 1 defect position): 75 s on 16 vCPUs (AMD EPYC).", "r²SCAN+rVV10 relaxation in a fixed cell, 13 runs (9 k-points): from 21 s (72 atoms, 7 steps) to 2.2 min (71 atoms, 17 steps) on 16 vCPUs, summing to 17 min.", "r²SCAN+rVV10 single point, 26 runs (71 atoms, spin-polarised): from 22 s to 78 s (both of those: 9 k-points) on 16 vCPUs, summing to 20 min.", "r²SCAN+rVV10 single point, 2 runs (18 atoms): 8 s (36 k-points) and 9 s (64 k-points) on 4 vCPUs (AMD EPYC).", "Together these used 10 vCPU-hours.", "Its runs, timed or not, include those on the perfect crystal, but not any shared ones behind its element's energy."]}}